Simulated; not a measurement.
{"formula": "HgSO4", "space_group": "Pmn2_1", "property": "relaxed structure and ground state", "method": {"name": "vdW-DF2", "program": "VASP 6.6.1", "in_general": "The crystal is relaxed with density functional theory in VASP, a plane-wave PAW code, using vdW-DF2, a nonlocal van der Waals functional, with spin. DFT starts from a learned potential's guess (PET-MAD or PET-OMat) where that lies near the starting structure, and from the starting structure too where the guess goes far. A few collinear magnetic orders are tried wherever a moment survives, and the relaxation keeps the starting symmetry unless such an order lowers it. All this is at 0 K, for perfectly ordered crystals, without zero-point energy, spin–orbit coupling or a Hubbard U. VASP gives the energies, forces and stresses, and our own optimiser moves the atoms and the cell, with the stress corrected for the finite cutoff."}, "structure": {"cell": {"a": 6.785, "b": 4.959, "c": 5.018}, "sites": [["Hg", "2a", 0, 0.1814, 0], ["S", "2a", 0, 0.6784, 0.4885], ["O", "2a", 0, 0.379, 0.4362], ["O", "2a", 0, 0.7167, 0.785], ["O", "4b", 0.1759, 0.8142, 0.3553]], "relaxed_in": "vdW-DF2", "starting_structure": "a measured one from the Crystallography Open Database", "before_relaxation": {"space_group": "Pmn2_1", "cell": {"a": 6.572, "b": 4.778, "c": 4.812}, "sites": [["Hg", "2a", 0, 0.1724, 0], ["S", "2a", 0, 0.6745, 0.4944], ["O", "2a", 0, 0.3709, 0.432], ["O", "2a", 0, 0.7124, 0.7893], ["O", "4b", 0.1791, 0.8104, 0.3561]]}}, "values": {"volume_Å3_per_atom": 14.07, "density_g_per_cm3": 5.83, "formation_energy_eV_per_atom": -0.937, "band_gap_eV": 1.07, "least_direct_gap_eV": 1.32, "magnetic_order": "none"}, "measured": ["Measured at an unlisted temperature: a = 6.572 Å, b = 4.778 Å and c = 4.812 Å (Zeitschrift für Kristallographie 153, 121, 1980; COD 8103528). The relaxed volume is 11.7% larger. In the measured cell, the relaxed fractional coordinates put every atom within 0.05 Å of its measured place."], "notes_on_the_results": {"notes": ["Relaxed HgSO₄: space group Pmn2_1, 12 atoms in the primitive cell, 14.07 Å³ per atom, 5.83 g/cm³", "Neighbours: Hg has 7 O at 2.32 to 2.87 Å [1 more O at 2.99 Å]. S has 4 O (1 at 1.50, 1 at 1.51 and 2 at 1.52 Å). O1 has 1 S at 1.51 Å and 1 Hg at 2.40 Å (S–O–Hg 124°). O2 has 1 S at 1.50 Å and 2 Hg at 2.54 and 2.87 Å. O3 has 1 S at 1.52 Å and 2 Hg at 2.32 and 2.81 Å.", "Formation energy: −0.937 eV per atom, from fcc Hg (space group Fm-3m, not its usual form), orthorhombic S₈ (space group Fddd) and O₂ molecules.", "Magnetism: no moments survive from a start with parallel spins.", "Band gap (vdW-DF2): 1.07 eV, indirect, from the zone-boundary point k = (0.5, 0, 0.5) to Γ. The least direct gap is 1.32 eV, at Γ. Here k is in the reciprocal axes of the conventional cell."]}, "run_times": {"this_calculation": ["VASP, vdW-DF2 single point (12 atoms, 36 k-points, spin-polarised, light settings): 57 s on 16 vCPUs (AMD EPYC).", "The learned potential PET-OMat, finite-difference Hessian to precondition DFT's relaxation, 2 runs (12 atoms): 9 s each on 4 vCPUs (AMD EPYC).", "VASP, vdW-DF2 relaxation, 2 runs (12 atoms): 2.8 min (120 k-points, 3 steps) and 4.1 min (36 k-points, 6 steps) on 16 vCPUs.", "VASP, vdW-DF2 single point with band energies (12 atoms, 72 k-points, bands at 141 k-points): 2.3 min on 16 vCPUs (Intel Xeon).", "Together these used 2.7 vCPU-hours."]}}